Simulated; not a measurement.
{"series": "Li on Si's site in different crystals", "what_changes": "the host, in order of its band gap", "about": "These values are gathered from the members' own records, and the series may have further members that aren't given here. A pair of members is compared in the methods that have both. The methods disagree on it if two put it in opposite orders, each by more than any stated margin, and it's otherwise too close to tell if one is within that margin. Signs are counted likewise. A percentage is null where the mean size is within the margin. Agreement between methods doesn't show that they're right.", "quantities": [{"quantity": "the donor level, at which it stops being positive, in eV below the conduction-band bottom", "methods_and_checks": ["Each member is one guest atom in a supercell at one k-point, corrected for the cell's size, and usually by a larger cell in r²SCAN, which in narrow gaps has four. With VASP its structures were searched for in PBEsol and relaxed in r²SCAN, with rVV10 where that is named. The hybrids HSE06 and DD-RSH-CAM, in our DFT code, start mainly from those and from each other's, and r²SCAN's levels are set against HSE06's band edges, so the three aren't independent. Spin–orbit coupling is left out. Where an element has several sites, members may be on different ones. A value that isn't settled is left out, and the members' own records have further doubts. On 104 measured levels r²SCAN was 14% of the gap off on average, which passed our mark. It missed on 3d metals on a site and in Ge. On 105 measured levels HSE06 was 13% of the gap off on average, which passed our mark. It missed on 3d metals on a site, on interstitials and in Ge. On 98 measured levels DD-RSH-CAM was 16% of the gap off on average, which passed our mark. It missed on 3d metals on a site, on interstitials, in Ge, on single acceptors, on interstitial hydrogen and on 3d metals. The tests of the method as it's run here weren't blind: the calculation, and our rules for which values count, were refined after results on those cases had been seen, though nothing was fitted to them. In earlier blind tests against measurement, all three passed our mark on hydrogen and missed it on single donors, and r²SCAN passed it on 3d metals and missed it on single acceptors. A level in the gap is never negative, so the tally of signs says nothing here."], "members": [{"member": "GeSi3 (P-4m2)", "note": "None was found in r²SCAN. None is counted, though there may be one, in DD-RSH-CAM.", "HSE06": 0.82}, {"member": "GeSi (F-43m)", "note": "A spread carrier makes it less sure in HSE06. None is counted, though there may be one, in r²SCAN.", "HSE06": 1.04, "DD-RSH-CAM": 0.94}, {"member": "Si (Fd-3m)", "r²SCAN": 0.87, "HSE06": 0.96, "DD-RSH-CAM": 0.92}, {"member": "SiC (F-43m)", "note": "None is counted, though there may be one, in r²SCAN.", "HSE06": 1.87, "DD-RSH-CAM": 1.93}, {"member": "SiC (P6_3mc)", "note": "None is counted, though there may be one, in r²SCAN.", "HSE06": 2.89, "DD-RSH-CAM": 2.93}, {"member": "Si2CN4 (Aea2)", "note": "It is (+3/0) in DD-RSH-CAM. It isn't settled in r²SCAN and HSE06. In DD-RSH-CAM a state came from a start with a further trapped hole, which r²SCAN wasn't given.", "DD-RSH-CAM": 5.3}, {"member": "Si3N4 (P6_3/m)", "note": "None is counted, though there may be one, in r²SCAN. It isn't settled in HSE06 and DD-RSH-CAM. In HSE06 and DD-RSH-CAM a state came from a start with a further trapped hole, which r²SCAN wasn't given. It was also given starting structures that our other runs suggested, which other members may have lacked."}, {"member": "ZrSiO4 (I4_1/amd)", "r²SCAN": 4.71, "HSE06": 4.73, "DD-RSH-CAM": 5.51}, {"member": "Si3N4 (P31c)", "note": "None is counted, though there may be one, in r²SCAN. It isn't settled in HSE06 and DD-RSH-CAM. It was also given starting structures that our other runs suggested, which other members may have lacked."}, {"member": "Si2ON2 (Cmc2_1)", "note": "It is (+1/−1) in HSE06.", "r²SCAN": 5.1, "HSE06": 4.83, "DD-RSH-CAM": 6.03}], "agreement": {"margin": 0.05, "all methods": {"on_each_member's_sign": {"agree": 6, "disagree": 0}, "on_each_pair's_order": {"agree": 14, "disagree": 0, "too_close_to_tell": 1}}, "DD-RSH-CAM against HSE06": {"on_each_member's_sign": {"agree": 6, "disagree": 0}, "on_each_pair's_order": {"agree": 14, "disagree": 0, "too_close_to_tell": 1}, "mean_difference": 0.323, "mean_absolute_difference_as_percent_of_the_mean_size": 13.6, "mean_absolute_difference_in_changes_between_members_as_percent_of_their_mean_size": 28.6}, "r²SCAN against HSE06": {"on_each_member's_sign": {"agree": 3, "disagree": 0}, "on_each_pair's_order": {"agree": 3, "disagree": 0}, "mean_difference": 0.0533, "mean_absolute_difference_as_percent_of_the_mean_size": 3.6, "mean_absolute_difference_in_changes_between_members_as_percent_of_their_mean_size": 9.3}}}, {"quantity": "the acceptor level, at which it turns negative, in eV above the valence-band top", "methods_and_checks": ["Each member is one guest atom in a supercell at one k-point, corrected for the cell's size, and usually by a larger cell in r²SCAN, which in narrow gaps has four. With VASP its structures were searched for in PBEsol and relaxed in r²SCAN, with rVV10 where that is named. The hybrids HSE06 and DD-RSH-CAM, in our DFT code, start mainly from those and from each other's, and r²SCAN's levels are set against HSE06's band edges, so the three aren't independent. Spin–orbit coupling is left out. Where an element has several sites, members may be on different ones. A value that isn't settled is left out, and the members' own records have further doubts. On 104 measured levels r²SCAN was 14% of the gap off on average, which passed our mark. It missed on 3d metals on a site and in Ge. On 105 measured levels HSE06 was 13% of the gap off on average, which passed our mark. It missed on 3d metals on a site, on interstitials and in Ge. On 98 measured levels DD-RSH-CAM was 16% of the gap off on average, which passed our mark. It missed on 3d metals on a site, on interstitials, in Ge, on single acceptors, on interstitial hydrogen and on 3d metals. The tests of the method as it's run here weren't blind: the calculation, and our rules for which values count, were refined after results on those cases had been seen, though nothing was fitted to them. In earlier blind tests against measurement, all three passed our mark on hydrogen and missed it on single donors, and r²SCAN passed it on 3d metals and missed it on single acceptors. A level in the gap is never negative, so the tally of signs says nothing here."], "members": [{"member": "GeSi3 (P-4m2)", "r²SCAN": 0.67, "HSE06": 0.61, "DD-RSH-CAM": 0.57}, {"member": "GeSi (F-43m)", "note": "A spread carrier makes it less sure in HSE06. It isn't settled in r²SCAN.", "HSE06": 0.35, "DD-RSH-CAM": 0.38}, {"member": "Si (Fd-3m)", "r²SCAN": 0.71, "HSE06": 0.58, "DD-RSH-CAM": 0.62}, {"member": "SiC (F-43m)", "r²SCAN": 1.41, "HSE06": 1.22, "DD-RSH-CAM": 1.41}, {"member": "SiC (P6_3mc)", "r²SCAN": 1.29, "HSE06": 1.11, "DD-RSH-CAM": 1.29}, {"member": "Si2CN4 (Aea2)", "note": "It isn't settled in r²SCAN and HSE06. In DD-RSH-CAM a state came from a start with a further trapped hole, which r²SCAN wasn't given.", "DD-RSH-CAM": 2.45}, {"member": "Si3N4 (P6_3/m)", "note": "In HSE06 and DD-RSH-CAM a state came from a start with a further trapped hole, which r²SCAN wasn't given. It was also given starting structures that our other runs suggested, which other members may have lacked.", "r²SCAN": 1.0, "HSE06": 0.83, "DD-RSH-CAM": 1.6}, {"member": "ZrSiO4 (I4_1/amd)", "note": "It is (0/−2) in r²SCAN and DD-RSH-CAM. It is (0/−3) in HSE06. It rests on a trapped carrier's orbital in r²SCAN.", "r²SCAN": 2.12, "HSE06": 2.26, "DD-RSH-CAM": 3.25}, {"member": "Si3N4 (P31c)", "note": "It was also given starting structures that our other runs suggested, which other members may have lacked.", "r²SCAN": 1.15, "HSE06": 0.95, "DD-RSH-CAM": 1.67}, {"member": "Si2ON2 (Cmc2_1)", "note": "It is (+1/−1) in HSE06.", "r²SCAN": 1.71, "HSE06": 1.77, "DD-RSH-CAM": 2.78}, {"member": "SiO2 (P3_221)", "note": "In HSE06 a state came from a start with a further trapped hole, which r²SCAN wasn't given. It was also given starting structures that our other runs suggested, which other members may have lacked.", "r²SCAN": 2.86, "HSE06": 2.73, "DD-RSH-CAM": 5.1}], "agreement": {"margin": 0.05, "all methods": {"on_each_member's_sign": {"agree": 10, "disagree": 0}, "on_each_pair's_order": {"agree": 40, "disagree": 4, "too_close_to_tell": 1}}, "HSE06 against DD-RSH-CAM": {"on_each_member's_sign": {"agree": 10, "disagree": 0}, "on_each_pair's_order": {"agree": 40, "disagree": 4, "too_close_to_tell": 1}, "mean_difference": -0.626, "mean_absolute_difference_as_percent_of_the_mean_size": 34.0, "mean_absolute_difference_in_changes_between_members_as_percent_of_their_mean_size": 48.5}, "r²SCAN against DD-RSH-CAM": {"on_each_member's_sign": {"agree": 9, "disagree": 0}, "on_each_pair's_order": {"agree": 31, "disagree": 4, "too_close_to_tell": 1}, "mean_difference": -0.597, "mean_absolute_difference_as_percent_of_the_mean_size": 31.4, "mean_absolute_difference_in_changes_between_members_as_percent_of_their_mean_size": 53.9}}}, {"quantity": "formation energy from the elements at 0 K, with the Fermi level in mid-gap, in eV", "methods_and_checks": ["The guest comes from its element at 0 K, and any atom that it replaces returns to its own, so no compound limits their chemical potentials. The Fermi level is in the middle of HSE06's gap, and each method has its own lowest charge there. The elements have r²SCAN's structures and magnetic orders in each method, but for weak moments and moves worth under 0.05 eV, and any change that r²SCAN found in a larger supercell is added in each. Unless it's noted otherwise, the r²SCAN and rev-vdW-DF2 values are VASP's, shifted by our DFT code's difference from it on single points in r²SCAN. The HSE06 value comes from the same code and supercells as its levels, with no dispersion forces. The rev-vdW-DF2 value comes from single points in VASP on r²SCAN's structures and spins, at each charge within 0.5 eV of the lowest in r²SCAN. HSE06's and rev-vdW-DF2's formation energies haven't been checked against measurements."], "members": [{"member": "GeSi3 (P-4m2)", "r²SCAN": 2.67, "HSE06": 2.92, "rev-vdW-DF2": 2.31}, {"member": "GeSi (F-43m)", "HSE06": 2.35}, {"member": "Si (Fd-3m)", "r²SCAN": 3.11, "HSE06": 3.4, "rev-vdW-DF2": 2.78}, {"member": "SiC (F-43m)", "r²SCAN": 5.49, "HSE06": 6.04, "rev-vdW-DF2": 5.55}, {"member": "SiC (P6_3mc)", "note": "The charge in mid-gap is −1 in r²SCAN, −2 in HSE06, −1 in rev-vdW-DF2.", "r²SCAN": 5.2, "HSE06": 5.52, "rev-vdW-DF2": 5.13}, {"member": "Si2CN4 (Aea2)", "note": "In DD-RSH-CAM a state came from a start with a further trapped hole, which r²SCAN wasn't given.", "r²SCAN": 4.48}, {"member": "Si3N4 (P6_3/m)", "note": "In HSE06 and DD-RSH-CAM a state came from a start with a further trapped hole, which r²SCAN wasn't given. It was also given starting structures that our other runs suggested, which other members may have lacked.", "r²SCAN": 3.88, "rev-vdW-DF2": 3.5}, {"member": "ZrSiO4 (I4_1/amd)", "r²SCAN": 6.23, "HSE06": 6.29, "rev-vdW-DF2": 5.79}, {"member": "Si3N4 (P31c)", "note": "It was also given starting structures that our other runs suggested, which other members may have lacked.", "r²SCAN": 4.13, "rev-vdW-DF2": 3.71}, {"member": "Si2ON2 (Cmc2_1)", "note": "The charge in mid-gap is −2 in r²SCAN, −3 in HSE06.", "r²SCAN": 5.51, "HSE06": 5.76}, {"member": "SiO2 (P3_221)", "note": "In HSE06 a state came from a start with a further trapped hole, which r²SCAN wasn't given. It was also given starting structures that our other runs suggested, which other members may have lacked.", "r²SCAN": 8.96}], "agreement": {"margin": 0.1, "all methods": {"on_each_member's_sign": {"agree": 8, "disagree": 0}, "on_each_pair's_order": {"agree": 25, "disagree": 0, "too_close_to_tell": 1}}, "HSE06 against r²SCAN": {"on_each_member's_sign": {"agree": 6, "disagree": 0}, "on_each_pair's_order": {"agree": 14, "disagree": 0, "too_close_to_tell": 1}, "mean_difference": 0.287, "mean_absolute_difference_as_percent_of_the_mean_size": 6.1, "mean_absolute_difference_in_changes_between_members_as_percent_of_their_mean_size": 10.7}, "rev-vdW-DF2 against r²SCAN": {"on_each_member's_sign": {"agree": 7, "disagree": 0}, "on_each_pair's_order": {"agree": 21, "disagree": 0}, "mean_difference": -0.277, "mean_absolute_difference_as_percent_of_the_mean_size": 6.7, "mean_absolute_difference_in_changes_between_members_as_percent_of_their_mean_size": 13.4}}}]}